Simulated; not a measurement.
{"formula": "Rb2SrZrSe4", "space_group": "P2/m", "property": "effective masses", "method": {"name": "r²SCAN+rVV10 without spin–orbit coupling or phonons, as the bare bands' conductivity masses, averaged over each edge's carriers at 300 K", "program": "The DFT code and BoltzTraP2 26.3.1", "known_error": "In our tests against HSE06 with spin–orbit coupling, r²SCAN's mean masses were 8% off for the electrons of 12 semiconductors and 13% off for the holes of nine, which were mostly too light."}, "notes": ["A carrier's mass is the harmonic mean over directions.", "The distance to the next band is the least at one k-point, among the states within 0.1 eV of the edge.", "The remaining notes are on the crystal's structure and ground state.", "The gap in r²SCAN+rVV10 is typically 20 to 30% too narrow, by our tests."], "values": {"electron_mass_mₑ": 0.68, "electron_masses_by_direction_mₑ": {"along b": 0.29, "along [101]": 1.3, "at 4° from [10−1]": 5.6}, "electron_density_of_states_mass_mₑ": 1.1, "effective_density_of_conduction_states_at_300_K_per_cm3": 2.9e+19, "conduction_bottom_at": "Γ", "distance_to_the_next_conduction_band_eV": 1.02, "hole_mass_mₑ": 0.6, "hole_masses_by_direction_mₑ": {"along b": 0.29, "at 3° from a": 0.89, "at 3° from the normal to the ab plane": 2.5}, "hole_density_of_states_mass_mₑ": 0.78, "effective_density_of_valence_states_at_300_K_per_cm3": 1.7e+19, "valence_top_at": "Γ", "distance_to_the_next_valence_band_eV": 0.2}, "structure": {"cell": {"a": 7.458, "b": 4.173, "c": 8.198, "beta": 106.59}, "sites": [["Rb", "1a", 0, 0, 0], ["Rb", "1e", 0.5, 0.5, 0], ["Sr", "1f", 0, 0.5, 0.5], ["Zr", "1g", 0.5, 0, 0.5], ["Se", "2m", 0.2697, 0, 0.6992], ["Se", "2n", 0.2955, 0.5, 0.3077]], "relaxed_in": "r²SCAN+rVV10", "starting_structure": "a calculated one from the Alexandria database"}, "ground_state": {"method": "r²SCAN+rVV10", "program": "dft", "energy_above_hull_meV_per_atom": 37, "magnetic_order": "none"}, "run_times": {"this_property": ["r²SCAN+rVV10 single point with band energies (8 atoms, 36 k-points, bands at 64 k-points): 9 s on 4 vCPUs (AMD EPYC).", "r²SCAN+rVV10 single point with band energies, 5 runs (8 atoms, 36 k-points): from 5 s (bands at 214 k-points) to 13 s (bands at 258 k-points) on 16 vCPUs, summing to 44 s.", "BoltzTraP2, band interpolation and Boltzmann transport (8 atoms, 3 bands, 665 irreducible k-points): 24 s on 4 vCPUs (AMD EPYC).", "Together these used 14 vCPU-minutes."]}}